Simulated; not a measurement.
{"material": "amorphous SiO₂/largely crystalline HfO₂ with an oxide layer of 75% Ca and 25% Zr", "family": "dipole layers between amorphous silica and largely crystalline hafnia", "design": {"dopant": "Ca", "codopant": "Zr", "share": 25}, "added_cations_1e14_per_cm2": {"Ca": 5.44, "Zr": 1.81}, "method": "Learned potentials made this structure. NEP89 quenched the two films, and PET-MAD relaxed them, and then, with every mass set to 25 u, melted the middle of the stack at 5000 K, held it at 3200 K for 4.5 ps, cooled it to 1400 K in 9 ps and then to 100 K, and relaxed it. r²SCAN at 500 eV (PAW, Γ point, dipole correction) then relaxed it for up to 12 steps, towards 0.12 eV/Å. Atoms tagged 0 stayed where the potentials put them, and those tagged 2 moved as one body. The undoped stacks' and crystalline oxides' values were calculated beforehand in the DFT code, with the same PAW files. A threshold shift is the vacuum step of a blank, which is the same stack with a layer of HfO₂, less this stack's.", "check_against_measurements": "This method missed its check: for six elements, differences between mean shifts were 0.32 V off, where 0.25 was allowed and predicting no change gives 0.44. That supports a large change's direction, and not its size. The other quantities are unchecked. No measured shift was compared for Ca. No measured shift was compared for Zr.", "limits": "There is no silicon channel, gate metal or fixed charge, and the layer was put at the interface by hand. The potentials have no explicit long-range electrostatics. PET-MAD's energies favour large dipoles more than r²SCAN's do, so it probably exaggerates differences between layers. The slab's free faces can set its gap. The melt's height is fixed by an assumed volume for each oxide, which the added thickness mostly repeats.", "note": "This is one small glass. Its step scatters from glass to glass by 0.6 to 1.2 V, depending on the layer, so only the mean of many is a prediction. A state's shares are as the DFT code divides it among the atoms, and another division would give other shares.", "zero_of_the_shifts": "The blank only adds HfO₂ to HfO₂, which should shift nothing, yet its vacuum step lies 0.26 ± 0.05 V from that of the stack with no layer, for an unknown cause. So the zero of these shifts is unsure by about that much, and those from the blank were mostly more negative than the measured ones.", "threshold_shift_of_all_cells_V": {"mean": -0.646, "standard_error": 0.07, "cells": 127, "mean_from_the_stack_with_no_layer": -0.382}, "r2SCAN": {"vacuum_step_hafnia_less_silica_eV": -1.333, "slab_gap_eV": 3.914, "highest_filled_state_shares": {"Si": 0.0, "O": 0.93, "Hf": 0.05, "Ca": 0.0, "Zr": 0.02}, "lowest_empty_state_shares": {"Si": 0.0, "O": 0.4, "Hf": 0.58, "Ca": 0.0, "Zr": 0.01}, "threshold_shift_V": 0.067, "largest_force_left_eV_per_angstrom": 0.113, "dopants": {"Ca": {"effective_coordination_number": 4.75, "oxygen_bond_angstrom": 2.367, "share_of_its_oxygens_on_Si": 0.61, "share_of_its_oxygens_on_Hf": 0.43}, "Zr": {"effective_coordination_number": 4.65, "oxygen_bond_angstrom": 2.067, "share_of_its_oxygens_on_Si": 0.55, "share_of_its_oxygens_on_Hf": 0.55}}, "Si_O_Si_bridges": 41, "oxygens_on_one_Si": 14, "O_O_bonds": 0}, "structure_from_the_learned_potentials": {"cell_angstrom": [10.5, 10.5, 29.0], "elements": "Si O Si O O O O O O Si O O Si O O O Si O O O Si O O O Si O O O O O Si O Si Si Si Si Si Si O O O O O Si Si O O O Si O O Si O Si Si O O Si O Si O O O O Si O O O O O Si O O O O Hf O O O O Hf O O Hf O Hf Hf O O O O O Hf O Hf O Hf O Hf Hf Hf O Hf O Hf O Hf O Hf O O Hf O O Hf O Hf O O O O O O Hf Hf Hf Hf O O O O Hf O O O O O O O O O Hf O O O O Ca Ca O O Ca Zr O O O Ca O O Ca O Ca Zr", "tags": "110101100111101110000000111110101111000111001001001010011001101110010001122221121222121211112112111212122211222112112211121112211222222211112212111111111111111111", "positions_angstrom": [[7.06, 6.293, 14.556], [8.4, 6.18, 15.435], [9.562, 9.841, 6.651], [10.228, 1.846, 14.776], [8.583, 8.67, 6.043], [7.866, 6.406, 10.466], [3.212, 1.657, 11.654], [3.155, 3.699, 8.206], [9.185, 4.072, 5.946], [4.278, 7.914, 11.303], [1.961, 0.22, 9.958], [1.827, 8.628, 13.453], [7.007, 7.694, 9.893], [2.905, 9.26, 7.938], [3.635, 6.899, 12.396], [5.74, 3.317, 10.02], [3.15, 9.728, 9.469], [1.441, 1.63, 7.642], [7.373, 2.01, 6.125], [2.531, 6.176, 7.656], [7.741, 3.559, 6.577], [5.068, 5.57, 7.936], [2.299, 7.861, 5.715], [6.284, 1.317, 8.397], [1.781, 1.489, 10.938], [1.414, 2.812, 10.008], [8.614, 1.532, 12.806], [2.444, 2.706, 13.858], [9.889, 5.342, 11.935], [8.574, 0.166, 7.668], [7.633, 2.173, 11.684], [7.752, 3.458, 8.233], [5.825, 10.19, 11.013], [6.865, 2.582, 9.233], [3.793, 2.111, 13.111], [8.317, 5.429, 11.807], [7.122, 0.737, 7.14], [2.515, 6.272, 6.038], [0.587, 4.054, 7.661], [3.04, 8.399, 10.403], [7.381, 6.164, 12.928], [3.346, 5.411, 10.089], [2.121, 0.061, 5.737], [1.067, 1.28, 6.073], [10.099, 1.117, 13.315], [4.037, 5.784, 5.561], [10.129, 0.573, 5.738], [10.129, 10.05, 13.888], [3.575, 5.255, 8.49], [0.416, 9.106, 7.162], [5.954, 5.17, 14.935], [7.108, 8.424, 6.742], [0.595, 8.317, 15.756], [5.492, 5.781, 6.375], [1.964, 9.177, 6.612], [5.465, 7.238, 10.394], [8.104, 1.987, 10.175], [1.657, 3.068, 8.378], [7.347, 8.009, 8.301], [2.779, 7.336, 13.797], [7.07, 9.217, 10.544], [6.373, 9.893, 6.582], [4.662, 10.284, 9.841], [1.975, 5.985, 14.143], [1.003, 9.417, 14.638], [0.985, 2.749, 5.364], [1.237, 5.369, 5.49], [7.606, 3.843, 11.943], [6.233, 7.219, 6.109], [6.572, 4.59, 6.049], [0.334, 4.105, 6.061], [6.516, 7.817, 14.844], [7.676, 1.727, 19.934], [2.327, 8.334, 21.816], [0.564, 3.401, 23.631], [4.076, 7.221, 22.103], [5.822, 5.814, 21.617], [7.677, 2.36, 16.221], [9.418, 1.618, 17.878], [7.58, 0.594, 23.568], [6.007, 10.482, 19.546], [4.072, 3.405, 23.629], [0.571, 0.592, 23.574], [4.07, 1.97, 22.104], [7.523, 6.51, 19.703], [0.576, 7.218, 22.109], [9.45, 5.869, 19.44], [7.568, 3.404, 23.627], [0.788, 4.638, 19.445], [9.351, 9.701, 17.364], [0.52, 9.705, 19.55], [3.891, 3.117, 16.287], [9.319, 4.554, 23.204], [4.508, 0.942, 14.018], [5.616, 5.858, 19.299], [2.315, 0.557, 21.619], [9.318, 0.247, 19.512], [5.15, 6.667, 17.57], [7.533, 2.744, 18.174], [2.318, 4.553, 23.204], [2.305, 0.381, 19.46], [5.82, 3.085, 21.809], [0.602, 8.454, 17.868], [4.069, 5.845, 23.57], [0.566, 1.967, 22.102], [4.082, 8.653, 23.631], [8.82, 0.715, 15.972], [0.576, 7.124, 19.962], [5.821, 4.555, 23.198], [7.576, 8.654, 23.629], [5.827, 8.337, 21.808], [4.096, 8.526, 17.912], [3.698, 4.598, 19.051], [9.319, 5.814, 21.624], [2.309, 5.987, 19.502], [9.008, 4.112, 18.534], [9.329, 9.806, 23.2], [9.33, 8.335, 21.816], [6.048, 4.052, 18.447], [0.553, 1.75, 19.974], [6.338, 1.05, 11.745], [0.581, 8.65, 23.636], [6.037, 8.934, 18.314], [4.254, 2.81, 18.288], [0.384, 3.046, 18.366], [7.572, 1.97, 22.098], [5.829, 9.803, 23.199], [9.742, 6.876, 17.752], [4.044, 9.766, 19.602], [5.824, 0.561, 21.617], [7.567, 5.846, 23.576], [7.576, 7.22, 22.104], [4.073, 0.594, 23.573], [2.317, 3.082, 21.819], [9.325, 0.56, 21.613], [2.312, 5.809, 21.621], [2.231, 1.908, 17.966], [3.896, 1.802, 19.991], [4.056, 7.057, 19.972], [2.277, 7.024, 17.775], [0.57, 5.842, 23.581], [2.328, 9.803, 23.205], [7.803, 9.63, 19.891], [9.318, 3.088, 21.811], [3.877, 7.754, 14.87], [0.624, 1.334, 12.078], [4.008, 5.615, 15.898], [5.251, 4.833, 11.411], [1.767, 0.192, 15.273], [4.808, 3.338, 12.996], [0.052, 5.914, 15.618], [5.357, 9.542, 14.722], [4.56, 9.748, 16.402], [5.82, 1.458, 18.11], [2.286, 9.61, 17.834], [1.58, 5.185, 11.678], [0.888, 3.671, 16.509], [7.215, 10.353, 15.283], [7.67, 7.968, 17.0], [5.01, 9.188, 12.128], [5.88, 2.902, 14.941], [2.023, 2.171, 15.694]]}, "structure_after_r2SCAN": {"cell_angstrom": [10.5, 10.5, 29.0], "elements": "Si O Si O O O O O O Si O O Si O O O Si O O O Si O O O Si O O O O O Si O Si Si Si Si Si Si O O O O O Si Si O O O Si O O Si O Si Si O O Si O Si O O O O Si O O O O O Si O O O O Hf O O O O Hf O O Hf O Hf Hf O O O O O Hf O Hf O Hf O Hf Hf Hf O Hf O Hf O Hf O Hf O O Hf O O Hf O Hf O O O O O O Hf Hf Hf Hf O O O O Hf O O O O O O O O O Hf O O O O Ca Ca O O Ca Zr O O O Ca O O Ca O Ca Zr", "tags": "110101100111101110000000111110101111000111001001001010011001101110010001122221121222121211112112111212122211222112112211121112211222222211112212111111111111111111", "positions_angstrom": [[6.954, 6.577, 14.456], [8.275, 6.537, 15.364], [9.562, 9.841, 6.651], [10.236, 2.176, 14.626], [8.583, 8.67, 6.043], [7.868, 6.478, 10.449], [3.193, 1.724, 11.575], [3.155, 3.699, 8.206], [9.185, 4.072, 5.946], [4.274, 8.022, 11.297], [1.939, 0.26, 9.922], [1.795, 8.93, 13.341], [7.011, 7.77, 9.893], [2.905, 9.26, 7.938], [3.609, 7.058, 12.409], [5.781, 3.309, 10.043], [3.136, 9.777, 9.449], [1.441, 1.63, 7.642], [7.373, 2.01, 6.125], [2.531, 6.176, 7.656], [7.741, 3.559, 6.577], [5.068, 5.57, 7.936], [2.299, 7.861, 5.715], [6.284, 1.317, 8.397], [1.757, 1.539, 10.883], [1.371, 2.854, 9.98], [8.552, 1.679, 12.793], [2.386, 3.037, 13.62], [9.891, 5.447, 11.986], [8.574, 0.166, 7.668], [7.58, 2.285, 11.642], [7.752, 3.458, 8.233], [5.81, 10.282, 10.963], [6.877, 2.576, 9.221], [3.753, 2.356, 12.961], [8.324, 5.524, 11.802], [7.122, 0.737, 7.14], [2.515, 6.272, 6.038], [0.587, 4.054, 7.661], [3.032, 8.464, 10.39], [7.339, 6.27, 12.869], [3.36, 5.448, 10.082], [2.121, 0.061, 5.737], [1.067, 1.28, 6.073], [10.066, 1.326, 13.236], [4.037, 5.784, 5.561], [10.129, 0.573, 5.738], [10.062, 10.306, 13.895], [3.575, 5.255, 8.49], [0.416, 9.106, 7.162], [5.83, 5.493, 14.876], [7.108, 8.424, 6.742], [0.613, 8.651, 15.67], [5.492, 5.781, 6.375], [1.964, 9.177, 6.612], [5.465, 7.335, 10.398], [8.115, 2.007, 10.169], [1.657, 3.068, 8.378], [7.347, 8.009, 8.301], [2.708, 7.617, 13.733], [7.06, 9.303, 10.515], [6.373, 9.893, 6.582], [4.647, 10.345, 9.793], [1.852, 6.296, 14.069], [1.008, 9.733, 14.547], [0.985, 2.749, 5.364], [1.237, 5.369, 5.49], [7.613, 3.952, 11.884], [6.233, 7.219, 6.109], [6.572, 4.59, 6.049], [0.334, 4.105, 6.061], [6.418, 8.118, 14.59], [7.612, 2.238, 19.705], [2.276, 8.873, 21.603], [0.512, 3.94, 23.418], [4.024, 7.759, 21.889], [5.77, 6.353, 21.404], [7.632, 2.739, 15.985], [9.354, 2.071, 17.667], [7.529, 1.133, 23.355], [5.957, 11.0, 19.342], [4.02, 3.944, 23.416], [0.519, 1.13, 23.36], [4.018, 2.508, 21.891], [7.482, 6.982, 19.493], [0.524, 7.756, 21.896], [9.397, 6.323, 19.228], [7.516, 3.942, 23.414], [0.733, 5.112, 19.212], [9.349, 10.134, 17.234], [0.471, 10.197, 19.424], [3.792, 3.516, 16.068], [9.267, 5.092, 22.991], [4.477, 1.249, 13.913], [5.59, 6.33, 19.094], [2.263, 1.096, 21.406], [9.27, 0.731, 19.325], [5.185, 7.178, 17.395], [7.479, 3.217, 17.926], [2.266, 5.091, 22.991], [2.242, 0.866, 19.267], [5.768, 3.624, 21.596], [0.562, 8.885, 17.771], [4.017, 6.383, 23.357], [0.514, 2.506, 21.889], [4.031, 9.191, 23.418], [8.771, 1.078, 15.814], [0.533, 7.616, 19.731], [5.769, 5.093, 22.985], [7.524, 9.192, 23.416], [5.775, 8.876, 21.594], [4.053, 8.994, 17.762], [3.642, 5.107, 18.709], [9.267, 6.352, 21.41], [2.269, 6.437, 19.304], [8.949, 4.578, 18.314], [9.277, 10.344, 22.987], [9.278, 8.874, 21.602], [5.996, 4.526, 18.221], [0.495, 2.26, 19.766], [6.316, 1.131, 11.713], [0.529, 9.189, 23.423], [5.99, 9.455, 18.128], [4.191, 3.275, 18.056], [0.308, 3.513, 18.146], [7.52, 2.508, 21.885], [5.777, 10.341, 22.986], [9.678, 7.322, 17.564], [4.0, 10.286, 19.422], [5.772, 1.099, 21.404], [7.515, 6.385, 23.363], [7.524, 7.759, 21.89], [4.021, 1.133, 23.359], [2.266, 3.62, 21.606], [9.273, 1.099, 21.399], [2.261, 6.348, 21.408], [2.156, 2.342, 17.742], [3.83, 2.332, 19.778], [4.013, 7.536, 19.764], [2.265, 7.472, 17.604], [0.518, 6.381, 23.368], [2.276, 10.342, 22.991], [7.745, 10.14, 19.725], [9.266, 3.626, 21.598], [3.768, 8.06, 14.829], [0.581, 1.416, 11.995], [3.92, 6.01, 15.903], [5.314, 4.991, 11.249], [1.764, 0.551, 15.091], [4.764, 3.575, 12.805], [-0.057, 6.283, 15.493], [5.32, 9.863, 14.572], [4.474, 10.146, 16.209], [5.758, 1.945, 17.872], [2.223, 10.056, 17.692], [1.637, 5.257, 11.85], [0.807, 4.088, 16.287], [7.186, 10.588, 15.257], [7.601, 8.428, 16.791], [4.988, 9.321, 12.091], [5.772, 3.26, 14.8], [1.932, 2.561, 15.489]]}, "run_times": ["melt and quench of 2 cells with the learned potential PET-MAD, 64 runs (162 atoms): 1,955 to 5,903 s each on 4 vCPUs (AMD EPYC, Intel Xeon).", "r²SCAN relaxation, 127 runs (162 atoms): 81 to 926 s each on 16 vCPUs (AMD EPYC, Intel Xeon).", "HSE06 single point, 4 runs (162 atoms): 489 to 983 s each on 16 vCPUs (AMD EPYC, Intel Xeon)."]}